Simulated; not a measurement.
{"formula": "GaCr3TiSe8", "space_group": "R3m", "property": "phonon spectrum", "method": {"name": "harmonic phonons by finite displacements in r²SCAN", "program": "The DFT code for the forces and phonopy 4.13 for the interpolation, with our own scripts for the force constants and sums", "known_error": "In our tests of r²SCAN on magnetic insulators, mostly with a U, the highest optical frequency at Γ, without any longitudinal shift, was typically 1% from the measured one and at worst 35% (17 crystals), and the entropy, which lacks the spins' part, up to 22% too low (4)."}, "notes": ["The force constants are from frozen waves at 4 distinct wavevectors, on a superlattice that is at least 14 Å across.", "The LO–TO splitting is from Born charges and ε∞ found by perturbation theory with PBEsol+U, on the crystal as relaxed in PBEsol+U, with a U of 2.8 eV on Cr, so the longitudinal modes and the highest frequency are less sure than the rest.", "The optical frequencies at Γ are without the shift of the longitudinal modes.", "The sums over the modes are given whether or not the crystal survives to each temperature, and leave out anharmonicity, thermal expansion and the spins' part.", "An instability between the calculated wavevectors could be missed, as could a weak one to a uniform strain.", "The Debye temperature is that of a Debye spectrum with the same mean frequency, and can lie far from the usual one, which rests on the sound waves.", "The dispersion's lines are in the reciprocal axes of the conventional cell, and run from Γ up to the wave that doubles the primitive cell. A point with * is interpolated, which is least sure for the lowest branches, and can make a real mode imaginary. At ζ = 0 the longitudinal modes have their shift for that direction.", "Wavevectors q are in the reciprocal axes of the conventional cell.", "The remaining notes are on the crystal's structure and ground state.", "r²SCAN can choose the wrong magnetic order, or give one to a crystal that really has none."], "caution": "The crystal's structure or ground state is in some doubt; see the notes after the results.", "structure": {"cell": {"a": 7.411, "c": 17.917}, "sites": [["Ga", "3a", 0, 0, 0], ["Cr", "9b", 0.1587, 0.8413, 0.4576], ["Ti", "3a", 0, 0, 0.6002], ["Se", "3a", 0, 0, 0.3786], ["Se", "3a", 0, 0, 0.8647], ["Se", "9b", 0.153, 0.847, 0.7085], ["Se", "9b", 0.1675, 0.8325, 0.2026]], "relaxed_in": "r²SCAN", "starting_structure": "a guess, made by putting other elements into another crystal's structure, and relaxing or resizing it with learned potentials"}, "values": {"has_imaginary_modes": false, "highest_frequency_cm-1": 328, "optical_frequencies_at_gamma_cm-1": [87, 87, 90, 104, 104, 107, 124, 124, 133, 133, 136, 141, 143, 143, 151, 151, 175, 178, 178, 194, 219, 225, 225, 232, 235, 235, 235, 242, 242, 253, 253, 259, 289, 305, 324, 324], "highest_longitudinal_frequency_at_gamma_cm-1": 325, "frequencies_at_zone_boundary_cm-1": {"q = (0, 0, 3/2)": [49, 49, 73, 73, 85, 97, 111, 111, 118, 118, 121, 124, 142, 142, 146, 149, 149, 157, 157, 160, 170, 170, 192, 202, 230, 232, 232, 233, 233, 245, 245, 246, 251, 251, 267, 287, 312, 312, 313], "q = (1/2, 0, 1/2)": [50, 51, 74, 75, 85, 98, 107, 109, 113, 118, 120, 124, 136, 144, 148, 151, 152, 157, 158, 161, 171, 173, 192, 195, 225, 227, 231, 232, 238, 243, 247, 249, 251, 252, 272, 278, 299, 313, 328], "q = (0, 1/2, 1)": [64, 64, 78, 78, 88, 96, 110, 112, 117, 121, 122, 126, 127, 142, 146, 146, 147, 158, 159, 169, 169, 170, 188, 197, 222, 230, 231, 236, 238, 243, 248, 250, 250, 257, 260, 276, 302, 315, 317]}, "dispersion_cm-1": {"(ζ, 0, 0)": {"ζ = 0": [0, 0, 0, 87, 88, 90, 104, 104, 107, 124, 125, 133, 133, 136, 141, 143, 143, 151, 151, 175, 178, 178, 194, 219, 225, 226, 232, 235, 235, 236, 242, 242, 253, 259, 265, 289, 305, 324, 325], "ζ = 3/4*": [47, 59, 77, 80, 89, 89, 102, 103, 114, 118, 121, 132, 139, 141, 145, 149, 151, 155, 160, 162, 171, 171, 192, 200, 227, 228, 232, 235, 236, 244, 244, 247, 250, 255, 267, 281, 306, 313, 320], "ζ = 3/2": [64, 64, 78, 78, 88, 96, 110, 112, 117, 121, 122, 126, 127, 142, 146, 146, 147, 158, 159, 169, 169, 170, 188, 197, 222, 230, 231, 236, 238, 243, 248, 250, 250, 257, 260, 276, 302, 315, 317]}, "(ζ, ζ, 0)": {"ζ = 0": [0, 0, 0, 87, 88, 90, 104, 104, 107, 124, 125, 133, 133, 136, 141, 143, 143, 151, 151, 175, 178, 178, 194, 219, 225, 226, 232, 235, 235, 236, 242, 242, 253, 259, 265, 289, 305, 324, 325], "ζ = 1/3*": [60, 72, 74, 81, 87, 94, 105, 106, 111, 113, 122, 131, 136, 142, 146, 149, 151, 157, 160, 164, 169, 172, 191, 194, 225, 227, 231, 234, 240, 241, 248, 249, 253, 254, 265, 274, 300, 315, 322], "ζ = 1/2": [64, 64, 78, 78, 88, 96, 110, 112, 117, 121, 122, 126, 127, 142, 146, 146, 147, 158, 159, 169, 169, 170, 188, 197, 222, 230, 231, 236, 238, 243, 248, 250, 250, 257, 260, 276, 302, 315, 317]}, "(0, 0, ζ)": {"ζ = 0": [0, 0, 0, 87, 87, 90, 104, 104, 107, 124, 124, 133, 133, 136, 141, 143, 143, 151, 151, 175, 178, 178, 195, 219, 225, 225, 234, 235, 235, 235, 242, 242, 253, 253, 270, 290, 308, 324, 324], "ζ = 3/4*": [31, 31, 61, 84, 84, 87, 104, 104, 114, 122, 122, 133, 137, 137, 143, 145, 145, 156, 156, 168, 175, 175, 194, 208, 228, 228, 233, 235, 235, 242, 243, 243, 252, 252, 269, 288, 310, 318, 318], "ζ = 3/2": [49, 49, 73, 73, 85, 97, 111, 111, 118, 118, 121, 124, 142, 142, 146, 149, 149, 157, 157, 160, 170, 170, 192, 202, 230, 232, 232, 233, 233, 245, 245, 246, 251, 251, 267, 287, 312, 312, 313]}}, "density_of_states": {"bin_width_cm-1": 20, "percent_of_modes": [0, 1, 3, 5, 7, 10, 8, 14, 8, 4, 1, 13, 13, 4, 1, 5, 2]}, "mean_frequency_cm-1": 178, "mean_frequency_by_element_cm-1": {"Ga": 171, "Cr": 220, "Ti": 235, "Se": 156}, "debye_temperature_of_the_mean_frequency_K": 342, "widest_gap_cm-1": 10, "branch_groups": [{"branches": 22, "range_cm-1": [0, 178], "kinetic_energy_percent": {"Se": 80}}, {"branches": 14, "range_cm-1": [188, 290], "kinetic_energy_percent": {"Cr": 46, "Se": 40, "Ga": 10}}, {"branches": 3, "range_cm-1": [299, 328], "kinetic_energy_percent": {"Ti": 50, "Se": 27, "Cr": 22}}], "zero_point_energy_meV_per_atom": 33.1, "vibrational_free_energy_meV_per_atom": {"50 K": 33, "100 K": 29, "200 K": 12, "298 K": -17, "600 K": -146, "1000 K": -377}, "vibrational_entropy_J_per_K_mol_atoms": {"50 K": 2.9, "100 K": 10.3, "200 K": 23.2, "298 K": 32.1, "600 K": 48.9, "1000 K": 61.5}, "isochoric_heat_capacity_J_per_K_mol_atoms": {"50 K": 6.4, "100 K": 15.0, "200 K": 21.5, "298 K": 23.3, "600 K": 24.5, "1000 K": 24.8}, "isochoric_specific_heat_at_298_K_J_per_g_K": 0.334, "mean_on_site_force_constant_N_per_m": {"Ga": 139, "Cr": 164, "Ti": 180, "Se": 131}, "rms_displacement_along_one_axis_at_298_K_Å": {"Ga": 0.087, "Cr": 0.085, "Ti": 0.093, "Se": 0.088}, "rms_displacement_along_one_axis_at_0_K_Å": {"Ga": 0.042, "Cr": 0.043, "Ti": 0.045, "Se": 0.041}, "rms_displacement_by_axis_at_298_K_Å": {"Ga": {"c": 0.087, "perpendicular to c": 0.087}, "Cr": {"c": 0.086, "perpendicular to c": 0.084}, "Ti": {"c": 0.081, "perpendicular to c": 0.098}, "Se": {"c": 0.088, "perpendicular to c": 0.087}}}, "ground_state": {"method": "r²SCAN", "program": "dft", "energy_above_hull_meV_per_atom": 0, "magnetic_order": "antiferromagnetic", "kind_of_order_is_decided_in_this_method": false}, "notes_on_the_results": {"notes": ["The zone's boundary is listed only where a wave doubles the cell. The softest mode there has 71% of its kinetic energy on Se and 24% on Cr, and moves the atoms mostly perpendicular to c. Se moves furthest.", "The forces are those of its calculated antiferromagnetic order at 0 K.", "The remaining notes are on the crystal's structure and ground state.", "The magnetic order is undecided, since the lowest states are too close to rank with confidence.", "The gap depends on the order: in r²SCAN and on the same k-points, another state, with a net moment of 9.0 μB per formula unit, has a gap that is 0.47 eV narrower.", "Without a U, the gap in r²SCAN of a compound with moments on an open d shell can be several times too narrow."]}, "run_times": {"this_property": ["r²SCAN single point, 77 runs (spin-polarised): from 46 s (26 atoms, 108 k-points) to 5.5 min (52 atoms, 54 k-points) on 16 vCPUs (AMD EPYC), summing to 4.4 h.", "PBEsol+U single point (26 atoms, 25 k-points, spin-polarised): 23 s on 4 vCPUs (AMD EPYC).", "PBEsol+U single point, 2 runs (26 atoms, spin-polarised): 20 s (128 k-points) and 25 s (108 k-points) on 16 vCPUs (AMD EPYC).", "PBEsol+U relaxation (26 atoms, 32 k-points, spin-polarised, 7 steps): 37 s on 16 vCPUs (AMD EPYC).", "PBEsol+U single point with band energies, 2 runs (26 atoms, 108 k-points, spin-polarised): 21 s (bands at 3 k-points) and 67 s (bands at 46 k-points) on 16 vCPUs (AMD EPYC).", "PBEsol+U DFPT permittivity and Born charges with their ground state (26 atoms, 108 k-points, further k-points of its own for the field's response, spin-polarised): 6.0 min on 16 vCPUs (AMD EPYC).", "phonopy, phonon spectrum and thermal properties from given force constants (13 atoms): 2 s on 4 vCPUs (AMD EPYC).", "phonopy, phonon density of states from given force constants (13 atoms): 2 s on 4 vCPUs (AMD EPYC).", "phonopy, phonon dispersion from given force constants (13 atoms): 2 s on 4 vCPUs (AMD EPYC).", "Together these used 72 vCPU-hours."]}}